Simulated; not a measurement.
{"defect": "interstitial O", "place": "1.6 Å into the amorphous HfO₂ from interface 2, amorphous InGaZn₄O₇ over amorphous HfO₂", "stack": "amorphous HfO₂ on amorphous InGaZn₄O₇", "series": ["interstitial O in a stack of amorphous HfO₂ on amorphous InGaZn₄O₇, by its depth at interface 2, amorphous InGaZn₄O₇ over amorphous HfO₂"], "model": "The clean cell has 263 atoms and is 11.0 × 11.0 Å in the plane. It repeats 14 Å of amorphous InGaZn₄O₇ and 12 Å of amorphous HfO₂, with no vacuum. The periodic stack has 14 Å of amorphous InGaZn₄O₇ and 12 Å of amorphous HfO₂, with two abrupt interfaces and no hydrogen. Both glasses were melted and quenched together, with walls to keep their cations from mixing, on the learned potential NEP89, and then annealed on the learned potential PET-MAD, while a restraint kept the layers from polarising along the normal. This one was chosen from 10 that r²SCAN relaxed, by their energies, gaps, built-in fields and odd coordinations. r²SCAN aged it by keeping whichever of 560 local disturbances lowered it, and relaxed its atoms and its period at a fixed area. It is one model of many possible local structures.", "method": "Plane-wave PAW DFT in our DFT code, with waves that fade out about a cutoff of 510 eV and end at 561, the one k-point (¼, ¼, ¼) and 0.01 eV of Gaussian smearing. The meta-GGA r²SCAN and the screened hybrid HSE06 each relaxed all the atoms, at a fixed lattice. The learned potential PET-MAD, which knows no charge, relaxed 76 starts near this site and proposed 32 forms. Rough neutral single points, and then the relaxed states' orbitals, suggested which charges could be stable with the Fermi level between about -0.2 and 4.1 eV on HSE06's scale below. No charge past ±4 was tried, nor past ±2 in a cell that differs from the clean one only by an O atom or an added H. r²SCAN relaxed the likeliest forms, and some that were built by rule, with the charge +2, +1, 0, −1 or −2. In each charge that it held, it also relaxed any new form among the lowest two that another learned potential found from those forms and 32 or more distortions. That search had two rounds, whose starts and forms are counted together, repeats included. The second had more and other distortions, and handed up to twice as many forms to r²SCAN. HSE06 relaxed the lowest of them and further starts, with the charge +2, +1, 0, −1 or −2. Each charge's lowest state was then solved again, in every functional, with a free spin and a search for lower electronic states. A charge counts only if it stays at the defect. Its periodic images are removed by this study's own solution of Komsa and Pasquarello's model, with a Gaussian charge and a fitted dipole between layers of calculated permittivity, lined up at the far atoms. As a check, HSE06 relaxed each state again in a cell of twice the area, without that search. A layer's band edges are calculated apart, in the same functional on a k-mesh, and lined up by the potential at its inner atoms. They are the bulk material's, and lack a thin layer's confinement, though a monolayer's are those of the lone sheet. A crystal's have r²SCAN's shift from spin–orbit coupling, which nothing else has, and a glass's lie in the tails of its bands. No energy has vibrations or temperature.", "known_errors": "Against 10 measured levels of dangling bonds at Si and SiC under SiO₂, HSE06 was 0.58 eV off on average (28% of the gap). That failed our check, as it did no better between like cases than predicting no change. On Si its +1/0 levels were on average 0.31 eV too low (28%), and its 0/−1 levels 0.13 eV too high (12%). On SiC those of a C adatom over a second-layer C, which may not be the measured centre, were 2.01 eV too high (62%). Against 46 measured levels of main-group defects in bulk crystals, placed in the middle of such stacks' channels, HSE06 gave a value for 43, and was 0.13 eV off on average (7% of the gap). That missed our marks, but beat predicting no change between like cases. Against 24 measured levels of transition metals placed likewise, HSE06 was 0.18 eV off on average (13% of the gap). That passed our check. Against 9 measured levels in insulators, which are less surely assigned, HSE06 gave a value for 7, and was 0.54 eV off on average (8% of the insulator's calculated gap), mostly too low. That missed our marks, but beat predicting no change between like cases. Against 36 measured valence offsets at insulators, HSE06 was 0.73 eV off on average (36% of their size), mostly too low. That missed our marks, but beat predicting no change between like cases. HSE06's isotropic hyperfine couplings were a median of 22% from 9 measured ones. That missed our marks, but beat predicting no change between like cases. A 4×4 k-mesh moved r²SCAN's formation energies of seven defects by up to 0.03 eV (about 1%) in a stack on Si that is 12 Å wide, and a Si vacancy's by 0.18 eV (about 5%) in one of 11 Å. The search for forms had one round unless the method says two, and it can miss a lower one, above all in a glass. After one round, a harder search put some charge over 0.1 eV lower in r²SCAN in 18 of 70 random defects, by 0.55 eV on average (19% of those formation energies) and up to 1.3. After two, a third round did so in 8 of 50 others, by 0.47 eV on average (23% of those formation energies) and up to 1.0. A state with fewer than two unpaired electrons had our DFT code's light search for lower electronic states, and its standard one lowered none of 180 such states. In 139 defects, VASP's r²SCAN levels on the same structures differed by 0.02 eV on average (0.8% of the first layer's HSE06 gap).", "notes": ["In charge −1 the atoms ended in different forms in HSE06 and r²SCAN, so part of their difference is one of structure.", "In HSE06's charge −1 and −2 the added atom has displaced one of the stack's own, which leaves O257 as the interstitial. ", "The defect may have further levels in its own layer's wider gap, since a charge whose orbital lies in the bands of amorphous InGaZn₄O₇ can't be kept on it here.", "A level within about 1 eV of an edge of amorphous HfO₂ may be that of a carrier which the glass traps by itself, beside the defect.", "In charge +2 it lies 0.3 Å into the amorphous InGaZn₄O₇ from interface 2, amorphous InGaZn₄O₇ over amorphous HfO₂.", "In charge +1 it lies 0.3 Å into the amorphous HfO₂ from interface 2, amorphous InGaZn₄O₇ over amorphous HfO₂.", "In charge −1 it lies 2.5 Å into the amorphous InGaZn₄O₇ from interface 2, amorphous InGaZn₄O₇ over amorphous HfO₂.", "In charge −2 it lies 2.7 Å into the amorphous InGaZn₄O₇ from interface 2, amorphous InGaZn₄O₇ over amorphous HfO₂."], "conventions": "Edges, levels and orbitals count from each functional's own valence edge of amorphous InGaZn₄O₇, where that layer comes nearest to the defect. A formation energy has the Fermi level there, and exchanges atoms with O₂ molecules. Atoms keep their numbers in the clean stack. The near atoms' places count from the defect's centre, with z across the layers. Each is at its periodic image nearest that, so a bond may cross the cell's edge. An IAO charge is an atom's charge in our DFT code's intrinsic atomic orbitals. A distortion includes any shift of whole layers against each other, which so small a cell can exaggerate.", "band_edges_eV": {"HSE06": {"amorphous InGaZn₄O₇": {"valence": 0.0, "conduction": 2.47}, "amorphous HfO₂": {"valence": 0.03, "conduction": 5.58}}, "HISS": {"amorphous InGaZn₄O₇": {"valence": 0.0, "conduction": 3.4}, "amorphous HfO₂": {"valence": 0.0, "conduction": 6.36}}, "TASK": {"amorphous InGaZn₄O₇": {"valence": 0.0, "conduction": 2.25}, "amorphous HfO₂": {"valence": -0.16, "conduction": 5.16}}, "r²SCAN": {"amorphous InGaZn₄O₇": {"valence": 0.0, "conduction": 1.32}, "amorphous HfO₂": {"valence": -0.09, "conduction": 4.36}}}, "lowest held charges as the Fermi level rises through the gap of amorphous InGaZn₄O₇": {"HSE06": ["+2", "+1", "−1", "−2"], "HISS": ["+2", "+1", "−1", "−2"], "TASK": ["+2", "+1", "−1", "−2"], "r²SCAN": ["+1", "−2"]}, "charge_transition_levels": [{"charges": "+2/+1", "eV": {"HSE06": 0.95, "HISS": 1.27, "TASK": 0.42}, "against amorphous InGaZn₄O₇": {"in the gap": ["HSE06", "HISS", "TASK"]}, "in_HSE06": {"both_charges_can_be_the_lowest": true, "mass_weighted_distortion_angstrom_root_u": 6.7, "note": "The two charges differ in their bonds, so the distortion and any relaxation energy include that rebonding, which may have a barrier.", "from the edges of amorphous InGaZn₄O₇, eV": {"over_valence": 0.95, "under_conduction": 1.53}, "from the edges of amorphous HfO₂, eV": {"over_valence": 0.92, "under_conduction": 4.64}, "at the fixed atoms of charge +2": {"vertical_level_eV": 2.94, "relaxation_energy_eV": 1.99}, "eV in a cell of twice the area": 0.95}}, {"charges": "+1/0", "eV": {"HSE06": 1.95, "HISS": 2.38, "TASK": 1.15, "r²SCAN": 1.02}, "against amorphous InGaZn₄O₇": {"in the gap": ["HSE06", "HISS", "TASK", "r²SCAN"]}, "in_HSE06": {"both_charges_can_be_the_lowest": false, "mass_weighted_distortion_angstrom_root_u": 6.2, "note": "The two charges differ in their bonds, so the distortion and any relaxation energy include that rebonding, which may have a barrier.", "from the edges of amorphous InGaZn₄O₇, eV": {"over_valence": 1.95, "under_conduction": 0.52}, "from the edges of amorphous HfO₂, eV": {"over_valence": 1.92, "under_conduction": 3.63}, "at the fixed atoms of charge +1": {"vertical_level_eV": 3.29, "relaxation_energy_eV": 1.34}, "at the fixed atoms of charge 0": {"vertical_level_eV": 0.41, "relaxation_energy_eV": 1.54}, "eV in a cell of twice the area": 1.95}}, {"charges": "+1/−1", "eV": {"HSE06": 1.93, "HISS": 2.37, "TASK": 1.02, "r²SCAN": 1.17}, "against amorphous InGaZn₄O₇": {"in the gap": ["HSE06", "HISS", "TASK", "r²SCAN"]}, "in_HSE06": {"both_charges_can_be_the_lowest": true, "mass_weighted_distortion_angstrom_root_u": 20.3, "note": "The two charges differ in their bonds, so the distortion and any relaxation energy include that rebonding, which may have a barrier.", "from the edges of amorphous InGaZn₄O₇, eV": {"over_valence": 1.93, "under_conduction": 0.55}, "from the edges of amorphous HfO₂, eV": {"over_valence": 1.9, "under_conduction": 3.66}, "eV in a cell of twice the area": 1.93}}, {"charges": "+1/−2", "eV": {"HSE06": 1.95, "HISS": 2.39, "TASK": 1.07, "r²SCAN": 1.0}, "against amorphous InGaZn₄O₇": {"in the gap": ["HSE06", "HISS", "TASK", "r²SCAN"]}}, {"charges": "0/−1", "eV": {"HSE06": 1.9, "HISS": 2.36, "TASK": 0.89, "r²SCAN": 1.32}, "against amorphous InGaZn₄O₇": {"in the gap": ["HSE06", "HISS", "TASK", "r²SCAN"]}, "in_HSE06": {"both_charges_can_be_the_lowest": false, "mass_weighted_distortion_angstrom_root_u": 18.1, "note": "The two charges differ in their bonds, so the distortion and any relaxation energy include that rebonding, which may have a barrier.", "from the edges of amorphous InGaZn₄O₇, eV": {"over_valence": 1.9, "under_conduction": 0.57}, "from the edges of amorphous HfO₂, eV": {"over_valence": 1.87, "under_conduction": 3.68}, "eV in a cell of twice the area": 1.92}}, {"charges": "−1/−2", "eV": {"HSE06": 1.99, "HISS": 2.43, "TASK": 1.17, "r²SCAN": 0.64}, "against amorphous InGaZn₄O₇": {"in the gap": ["HSE06", "HISS", "TASK", "r²SCAN"]}, "in_HSE06": {"both_charges_can_be_the_lowest": true, "mass_weighted_distortion_angstrom_root_u": 12.8, "note": "The two charges differ in their bonds, so the distortion and any relaxation energy include that rebonding, which may have a barrier.", "from the edges of amorphous InGaZn₄O₇, eV": {"over_valence": 1.99, "under_conduction": 0.49}, "from the edges of amorphous HfO₂, eV": {"over_valence": 1.96, "under_conduction": 3.6}, "at the fixed atoms of charge −1": {"vertical_level_eV": 3.29, "relaxation_energy_eV": 1.3}, "eV in a cell of twice the area": 2.04}}], "U = E(q+1) + E(q−1) − 2E(q), in eV, by q": {"+1": {"HSE06": 1.0, "HISS": 1.11, "TASK": 0.73}, "0": {"HSE06": -0.05, "HISS": -0.01, "TASK": -0.26, "r²SCAN": 0.3}, "−1": {"HSE06": 0.08, "HISS": 0.07, "TASK": 0.28, "r²SCAN": -0.68}}, "charge_states": [{"charge": "+2", "formation_energy_eV": {"HSE06": -1.93, "HISS": -2.68}, "in_HSE06": {"net_spin_moment_mu_B": 2, "atoms": [{"atom": "O264", "bonds_angstrom": {"O255": 1.195}, "iao_charge": 0.11}, {"atom": "O255", "bonds_angstrom": {"O264": 1.195, "Hf151": 2.443}, "bond_angles_degrees": [109.1], "iao_charge": 0.0, "iao_charge_in_the_clean_stack": -0.86}, {"atom": "Zn54", "bonds_angstrom": {"O260": 1.991, "O99": 2.042, "O206": 2.089, "O69": 2.117}, "bond_angles_degrees": [75.4, 78.2, 81.8, 111.3, 127.7, 146.1], "iao_charge": 1.51, "iao_charge_in_the_clean_stack": 1.54}, {"atom": "O94", "bonds_angstrom": {"Hf147": 1.932, "Hf171": 1.946}, "bond_angles_degrees": [135.4], "iao_charge": -0.69, "iao_charge_in_the_clean_stack": -0.71}, {"atom": "Hf178", "bonds_angstrom": {"O258": 2.031, "O194": 2.063, "O205": 2.097, "O229": 2.147, "O224": 2.187, "O72": 2.255, "O237": 2.26}, "iao_charge": 1.52, "iao_charge_in_the_clean_stack": 1.52}, {"atom": "Hf147", "bonds_angstrom": {"O94": 1.932, "O99": 2.103, "O224": 2.105, "O202": 2.199, "O69": 2.254, "O229": 2.268, "O242": 2.439}, "iao_charge": 1.5, "iao_charge_in_the_clean_stack": 1.51}], "new_bonds_angstrom": {"Ga3–O67": 2.18, "Hf151–O231": 2.5, "Hf171–O227": 2.43, "O255–O264": 1.19}, "broken_bonds_angstrom": {"Zn54–O255": 3.0, "O94–Hf178": 3.15, "Hf147–O255": 3.1}, "largest_move_of_a_host_atom_angstrom": {"within 5 Å": 0.91, "beyond": 0.5}, "hirshfeld_spins": {"O264": 0.99, "O255": 0.83}, "hyperfine_couplings_MHz": [{"atom": "O264", "isotope": "O-17", "isotropic": -42.8, "principal_values": [-93.4, -92.6, 57.7]}, {"atom": "O255", "isotope": "O-17", "isotropic": -41.4, "principal_values": [-85.4, -80.5, 41.8]}, {"atom": "O242", "isotope": "O-17", "isotropic": -4.9, "principal_values": [-9.6, -2.8, -2.5]}, {"atom": "O126", "isotope": "O-17", "isotropic": -2.4, "principal_values": [-7.4, 0.1, 0.3]}], "localised_orbitals": [{"eV": 2.1, "spin": "down", "filling": 0.0, "share_on_the_near_atoms": 0.97, "largest_shares": {"O264": 0.48, "O255": 0.39}}, {"eV": 2.33, "spin": "down", "filling": 0.0, "share_on_the_near_atoms": 0.96, "largest_shares": {"O264": 0.47, "O255": 0.41}}], "included_correction_for_periodic_images_eV": 0.14, "near_atoms_angstrom": {"O255": [-0.26, -0.27, 1.02], "O264": [-0.49, 0.5, 1.9], "Hf151": [-2.29, -0.59, -0.3], "Hf147": [2.23, 0.6, -0.6], "O224": [1.27, -0.77, -1.88], "O99": [1.36, 1.96, 0.75], "Zn54": [-0.42, 2.52, -0.08], "O69": [0.74, 1.87, -1.72], "O260": [-2.16, 1.56, 0.01], "O242": [2.17, -1.15, 1.09], "O211": [-1.37, -2.12, -1.3], "O70": [-1.84, 0.35, -2.19], "O263": [-2.35, -1.84, 1.33], "Hf153": [0.4, 0.63, -3.36], "O108": [1.2, -3.5, -0.21], "In17": [2.84, 0.34, 2.51], "Hf146": [0.18, -3.22, -2.04], "O229": [3.74, -1.01, -1.15], "O202": [3.93, 0.83, 0.78], "O206": [-1.37, 3.48, -1.68], "O94": [3.45, 1.42, -1.86], "Hf178": [2.96, -1.43, -3.11], "O194": [2.01, -0.1, -4.37], "O72": [1.25, -2.74, -3.8], "O237": [3.09, -3.33, -1.88], "Hf171": [4.74, 2.88, -1.8], "O205": [4.7, -0.45, -3.74], "O258": [3.77, -2.8, -4.36]}}, "change of HSE06's formation energy in a cell of twice the area, eV": 0.01}, {"charge": "+1", "formation_energy_eV": {"HSE06": -0.98, "HISS": -1.41, "r²SCAN": -0.23}, "in_HSE06": {"net_spin_moment_mu_B": 1, "atoms": [{"atom": "O264", "bonds_angstrom": {"O255": 1.307, "Hf151": 2.269}, "bond_angles_degrees": [68.5], "iao_charge": -0.18}, {"atom": "O255", "bonds_angstrom": {"O264": 1.307, "Hf151": 2.163, "Hf147": 2.407}, "bond_angles_degrees": [77.4, 125.3, 153.5], "iao_charge": -0.22, "iao_charge_in_the_clean_stack": -0.86}, {"atom": "Zn54", "bonds_angstrom": {"O260": 1.991, "O99": 2.041, "O69": 2.079, "O206": 2.117}, "bond_angles_degrees": [77.3, 77.6, 79.8, 113.7, 134.4, 144.0], "iao_charge": 1.52, "iao_charge_in_the_clean_stack": 1.54}, {"atom": "O94", "bonds_angstrom": {"Hf171": 1.92, "Hf147": 1.971}, "bond_angles_degrees": [135.6], "iao_charge": -0.7, "iao_charge_in_the_clean_stack": -0.71}, {"atom": "Hf178", "bonds_angstrom": {"O258": 2.041, "O194": 2.066, "O205": 2.094, "O224": 2.136, "O229": 2.147, "O72": 2.266, "O237": 2.275}, "iao_charge": 1.52, "iao_charge_in_the_clean_stack": 1.52}], "new_bonds_angstrom": {"Hf151–O231": 2.53, "Hf151–O264": 2.27, "Hf171–O227": 2.61, "O255–O264": 1.31}, "broken_bonds_angstrom": {"Zn54–O255": 2.65, "O94–Hf178": 3.11}, "largest_move_of_a_host_atom_angstrom": {"within 5 Å": 0.51, "beyond": 0.38}, "hirshfeld_spins": {"O264": 0.55, "O255": 0.4}, "hyperfine_couplings_MHz": [{"atom": "O264", "isotope": "O-17", "isotropic": -48.2, "principal_values": [-252.7, 51.2, 57.0]}, {"atom": "O255", "isotope": "O-17", "isotropic": -43.7, "principal_values": [-195.2, 29.5, 34.6]}, {"atom": "O69", "isotope": "O-17", "isotropic": -3.0, "principal_values": [-6.0, -1.5, -1.5]}, {"atom": "O263", "isotope": "O-17", "isotropic": -1.6, "principal_values": [-4.0, -0.5, -0.2]}], "localised_orbitals": [{"eV": 3.01, "spin": "down", "filling": 0.0, "share_on_the_near_atoms": 0.96, "largest_shares": {"O264": 0.52, "O255": 0.37}}], "included_correction_for_periodic_images_eV": 0.04, "near_atoms_angstrom": {"O255": [-0.05, -0.17, 0.16], "O264": [-0.57, 0.04, 1.34], "Hf151": [-2.15, -0.55, -0.17], "Hf147": [2.16, 0.52, -0.53], "O224": [1.28, -0.83, -1.93], "Zn54": [-0.42, 2.44, -0.07], "O99": [1.38, 1.98, 0.78], "O69": [0.72, 1.85, -1.71], "O242": [2.21, -1.2, 1.1], "O260": [-2.23, 1.63, -0.02], "O211": [-1.38, -2.12, -1.33], "O70": [-1.8, 0.4, -2.22], "O263": [-2.34, -1.93, 1.33], "Hf153": [0.37, 0.63, -3.33], "O108": [1.21, -3.5, -0.23], "Hf146": [0.18, -3.19, -2.05], "In17": [2.84, 0.35, 2.52], "O94": [3.35, 1.39, -1.84], "O229": [3.76, -1.02, -1.16], "O206": [-1.34, 3.49, -1.66], "Hf178": [2.96, -1.42, -3.12], "O194": [2.0, -0.09, -4.38], "O72": [1.25, -2.74, -3.82], "O237": [3.1, -3.35, -1.92], "Hf171": [4.63, 2.82, -1.79], "O205": [4.69, -0.44, -3.75], "O258": [3.77, -2.79, -4.39]}}, "change of HSE06's formation energy in a cell of twice the area, eV": 0.01, "higher_forms_without_the_electronic_search": {"r²SCAN": [{"eV_higher": 1.37, "net_spin_moment_mu_B": 1, "new_bonds_angstrom": {"O108–Hf152": 2.57, "Hf147–O264": 2.18, "Hf171–O227": 2.72, "Hf179–O264": 2.15, "O242–O264": 1.47}, "broken_bonds_angstrom": {"Hf147–O242": 3.25}}]}}, {"charge": "0", "formation_energy_eV": {"HSE06": 0.97, "HISS": 0.97, "r²SCAN": 0.8}, "in_HSE06": {"net_spin_moment_mu_B": 0, "atoms": [{"atom": "O264", "bonds_angstrom": {"O255": 1.453, "Hf151": 2.062, "Zn54": 2.163, "Hf147": 2.22}, "bond_angles_degrees": [70.0, 88.7, 93.9, 96.1, 125.7, 163.4], "iao_charge": -0.47}, {"atom": "Zn54", "bonds_angstrom": {"O260": 2.01, "O99": 2.043, "O69": 2.051, "O264": 2.163, "O206": 2.164}, "iao_charge": 1.54, "iao_charge_in_the_clean_stack": 1.54}, {"atom": "O255", "bonds_angstrom": {"O264": 1.453, "Hf151": 2.076}, "bond_angles_degrees": [68.9], "iao_charge": -0.47, "iao_charge_in_the_clean_stack": -0.86}, {"atom": "Hf147", "bonds_angstrom": {"O94": 2.013, "O99": 2.112, "O224": 2.151, "O202": 2.195, "O264": 2.22, "O242": 2.296, "O69": 2.32, "O229": 2.324}, "iao_charge": 1.5, "iao_charge_in_the_clean_stack": 1.51}], "new_bonds_angstrom": {"Zn54–O264": 2.16, "Hf147–O264": 2.22, "Hf151–O264": 2.06, "O255–O264": 1.45}, "broken_bonds_angstrom": {"Zn54–O255": 2.69, "Hf147–O255": 3.29}, "largest_move_of_a_host_atom_angstrom": {"within 5 Å": 1.27, "beyond": 0.24}, "localised_orbitals": [{"eV": 0.9, "spin": "both", "filling": 1.0, "share_on_the_near_atoms": 0.95, "largest_shares": {"O255": 0.5, "O264": 0.33}}], "included_correction_for_periodic_images_eV": 0.0, "near_atoms_angstrom": {"O264": [0.0, 0.0, 0.0], "O255": [-0.54, -0.15, 1.34], "Hf151": [-1.97, -0.61, -0.09], "Zn54": [-0.42, 2.12, -0.1], "Hf147": [2.11, 0.44, -0.51], "O224": [1.29, -0.89, -1.98], "O99": [1.42, 1.97, 0.78], "O69": [0.76, 1.86, -1.75], "O242": [2.21, -1.21, 1.09], "O260": [-2.34, 1.53, -0.02], "O211": [-1.34, -2.16, -1.31], "O70": [-1.69, 0.48, -2.32], "O263": [-2.42, -1.91, 1.41], "Hf153": [0.37, 0.62, -3.34], "O108": [1.2, -3.47, -0.22], "In17": [2.82, 0.38, 2.49], "Hf146": [0.22, -3.21, -2.07], "O206": [-1.31, 3.43, -1.57], "O94": [3.29, 1.3, -1.89], "O202": [3.89, 0.77, 0.75], "O229": [3.76, -1.06, -1.17]}}, "change of HSE06's formation energy in a cell of twice the area, eV": 0.01, "higher_forms_without_the_electronic_search": {"r²SCAN": [{"eV_higher": 0.41, "net_spin_moment_mu_B": 0, "new_bonds_angstrom": {"Zn45–O264": 2.09, "O108–Hf152": 2.61, "Hf183–O264": 2.12, "O257–O264": 1.51}, "broken_bonds_angstrom": {"Hf183–O257": 3.17}}, {"eV_higher": 0.54, "net_spin_moment_mu_B": 0, "new_bonds_angstrom": {"O108–Hf152": 2.57, "Hf147–O264": 2.2, "Hf179–O264": 2.15, "O242–O264": 1.49}, "broken_bonds_angstrom": {"Hf147–O242": 3.31}}, {"eV_higher": 0.74, "net_spin_moment_mu_B": 0, "new_bonds_angstrom": {"O108–O264": 1.48, "O133–Hf144": 2.68, "Hf146–O264": 2.27, "Hf183–O264": 2.15}, "broken_bonds_angstrom": {"O135–Hf166": 3.03, "Hf146–O237": 3.17}}]}}, {"charge": "−1", "formation_energy_eV": {"HSE06": 2.87, "HISS": 3.34, "r²SCAN": 2.12}, "in_HSE06": {"net_spin_moment_mu_B": 1, "atoms": [{"atom": "O264", "bonds_angstrom": {"Zn45": 1.971, "Zn41": 2.078, "Hf183": 2.099, "In18": 2.24}, "bond_angles_degrees": [94.2, 96.3, 102.0, 107.3, 115.6, 137.1], "iao_charge": -1.06}, {"atom": "O257", "bonds_angstrom": {"Zn45": 1.95, "Zn65": 2.037, "In18": 2.212}, "bond_angles_degrees": [95.7, 109.7, 132.9], "iao_charge": -0.9, "iao_charge_in_the_clean_stack": -1.07}, {"atom": "O249", "bonds_angstrom": {"Ga2": 1.87, "Zn23": 2.023, "In17": 2.122}, "bond_angles_degrees": [93.8, 95.8, 164.7], "iao_charge": -0.75, "iao_charge_in_the_clean_stack": -1.04}, {"atom": "Zn41", "bonds_angstrom": {"O223": 1.963, "O244": 2.016, "O264": 2.078, "O222": 2.13, "O73": 2.299}, "iao_charge": 1.5, "iao_charge_in_the_clean_stack": 1.51}, {"atom": "Zn45", "bonds_angstrom": {"O198": 1.935, "O257": 1.95, "O264": 1.971, "O242": 2.052}, "bond_angles_degrees": [85.2, 87.4, 119.4, 120.1, 123.8, 125.5], "iao_charge": 1.51, "iao_charge_in_the_clean_stack": 1.5}, {"atom": "Hf183", "bonds_angstrom": {"O120": 2.008, "O108": 2.058, "O264": 2.099, "O244": 2.101, "O133": 2.139, "O186": 2.147}, "iao_charge": 1.5, "iao_charge_in_the_clean_stack": 1.53}], "new_bonds_angstrom": {"In18–O264": 2.24, "Zn41–O264": 2.08, "Zn45–O264": 1.97, "Zn65–O257": 2.04, "Hf179–O198": 2.68, "Hf183–O264": 2.1}, "broken_bonds_angstrom": {"Zn41–O257": 3.44, "Zn45–O249": 2.88, "Hf183–O257": 4.7}, "largest_move_of_a_host_atom_angstrom": {"within 5 Å": 2.41, "beyond": 0.35}, "hirshfeld_spins": {"O257": 0.47, "O249": 0.46}, "hyperfine_couplings_MHz": [{"atom": "O257", "isotope": "O-17", "isotropic": -86.6, "principal_values": [-250.6, -5.1, -4.1]}, {"atom": "O249", "isotope": "O-17", "isotropic": -80.0, "principal_values": [-241.0, 0.2, 0.8]}, {"atom": "In17", "isotope": "In-115", "isotropic": -56.5, "principal_values": [-59.0, -58.3, -52.2]}, {"atom": "O222", "isotope": "O-17", "isotropic": -10.0, "principal_values": [-17.3, -6.3, -6.2]}], "localised_orbitals": [{"eV": 2.99, "spin": "down", "filling": 0.0, "share_on_the_near_atoms": 0.47, "largest_shares": {"O249": 0.4, "O257": 0.39}}], "included_correction_for_periodic_images_eV": 0.05, "near_atoms_angstrom": {"O255": [-0.01, -0.02, 0.14], "Hf151": [-1.8, -0.62, -0.29], "Zn54": [-0.4, 2.0, -0.05], "Hf147": [1.99, 0.31, -0.45], "O224": [1.26, -0.97, -2.01], "O99": [1.46, 1.96, 0.81], "O69": [0.75, 1.82, -1.75], "O260": [-2.37, 1.45, 0.01], "O242": [2.21, -1.25, 1.18], "O70": [-1.72, 0.41, -2.3], "O211": [-1.26, -2.25, -1.39], "O263": [-2.22, -1.71, 1.38], "Hf153": [0.46, 0.6, -3.37], "O108": [1.24, -3.5, -0.2], "In17": [2.88, 0.42, 2.47], "O249": [1.14, 0.14, 3.65], "Hf146": [0.34, -3.28, -2.07], "Zn45": [1.53, -2.53, 2.64], "In18": [-1.5, -2.48, 3.24], "O264": [0.07, -3.82, 2.38], "O257": [0.43, -1.84, 4.1], "Ga2": [-0.53, 0.32, 4.48], "O186": [1.42, 4.55, -0.49], "O133": [-0.71, -4.89, -1.18], "Hf183": [0.27, -5.08, 0.71], "O120": [-1.41, 4.85, 0.95], "O198": [3.35, -3.16, 2.81], "O244": [1.37, 4.9, 2.18], "Zn23": [2.19, -0.14, 5.36], "Zn65": [0.43, -2.17, 6.11], "Zn41": [0.51, -5.27, 3.81], "O223": [-1.25, 5.12, 4.42], "O222": [0.62, -4.1, 5.58], "O73": [1.45, 4.31, 5.35]}}, "change of HSE06's formation energy in a cell of twice the area, eV": 0.02}, {"charge": "−2", "formation_energy_eV": {"HSE06": 4.86, "HISS": 5.77, "r²SCAN": 2.76}, "in_HSE06": {"net_spin_moment_mu_B": 0, "atoms": [{"atom": "O264", "bonds_angstrom": {"Hf183": 1.991, "Zn45": 2.079, "Zn41": 2.164, "In18": 2.236}, "bond_angles_degrees": [86.0, 88.2, 88.4, 94.3, 129.5, 142.3], "iao_charge": -1.0}, {"atom": "Zn41", "bonds_angstrom": {"O223": 1.96, "O244": 2.022, "O257": 2.085, "O264": 2.164}, "bond_angles_degrees": [71.2, 80.8, 103.7, 111.8, 113.3, 141.3], "iao_charge": 1.49, "iao_charge_in_the_clean_stack": 1.51}, {"atom": "O73", "bonds_angstrom": {"Ga5": 1.835, "Zn55": 1.936, "In13": 2.223}, "bond_angles_degrees": [107.4, 118.1, 123.0], "iao_charge": -1.0, "iao_charge_in_the_clean_stack": -1.03}, {"atom": "O222", "bonds_angstrom": {"Ga5": 1.824, "Zn65": 2.012, "Zn60": 2.047, "Zn49": 2.063}, "bond_angles_degrees": [91.3, 91.6, 100.7, 108.5, 121.9, 137.4], "iao_charge": -1.16, "iao_charge_in_the_clean_stack": -1.16}, {"atom": "Hf183", "bonds_angstrom": {"O264": 1.991, "O120": 2.024, "O108": 2.085, "O244": 2.113, "O133": 2.116, "O186": 2.154}, "iao_charge": 1.46, "iao_charge_in_the_clean_stack": 1.53}, {"atom": "O257", "bonds_angstrom": {"Zn65": 1.948, "Zn45": 2.04, "Zn41": 2.085, "In18": 2.14}, "bond_angles_degrees": [89.2, 91.9, 93.1, 113.7, 126.6, 131.9], "iao_charge": -1.2, "iao_charge_in_the_clean_stack": -1.07}], "new_bonds_angstrom": {"Ga4–O86": 2.29, "In18–O264": 2.24, "Zn41–O264": 2.16, "Zn45–O264": 2.08, "Zn49–O222": 2.06, "Zn65–O257": 1.95, "O108–Hf152": 2.53, "Hf179–O198": 2.79, "Hf183–O264": 1.99}, "broken_bonds_angstrom": {"Zn41–O73": 2.7, "Zn41–O222": 3.12, "Hf183–O257": 4.28}, "largest_move_of_a_host_atom_angstrom": {"within 5 Å": 1.96, "beyond": 0.63}, "included_correction_for_periodic_images_eV": 0.12, "near_atoms_angstrom": {"O255": [-0.04, -0.01, 0.12], "Hf151": [-1.83, -0.62, -0.27], "Zn54": [-0.42, 2.01, -0.06], "Hf147": [1.98, 0.32, -0.45], "O224": [1.26, -0.96, -2.02], "O99": [1.43, 1.98, 0.8], "O69": [0.71, 1.82, -1.77], "O242": [2.18, -1.26, 1.07], "O260": [-2.39, 1.45, 0.02], "O70": [-1.76, 0.39, -2.3], "O211": [-1.31, -2.25, -1.38], "O263": [-2.3, -1.71, 1.39], "Hf153": [0.45, 0.59, -3.37], "In17": [2.84, 0.46, 2.47], "Zn45": [1.46, -2.3, 2.74], "O108": [1.34, -3.65, -0.45], "Hf146": [0.25, -3.28, -2.16], "O264": [0.03, -3.6, 1.97], "In18": [-1.49, -2.58, 3.25], "O186": [1.39, 4.54, -0.53], "O133": [-0.78, -4.88, -1.23], "Hf183": [0.23, -5.05, 0.62], "O120": [-1.43, 4.85, 0.93], "O257": [0.33, -2.91, 4.33], "O244": [1.33, 5.03, 2.17], "Zn41": [0.5, -4.88, 3.65], "Zn55": [2.88, 3.09, 4.85], "Zn65": [0.33, -2.15, 6.12], "In13": [-0.54, 3.61, 5.73], "O223": [-1.07, 5.23, 4.41], "O73": [1.53, 4.36, 5.42], "Zn60": [-1.38, -4.5, 6.04], "O222": [0.53, -4.08, 6.67], "Ga5": [1.84, -5.34, 6.67], "Zn49": [0.47, -3.57, 8.67]}}, "change of HSE06's formation energy in a cell of twice the area, eV": 0.08}], "to_add_to_HSE06's_formation_energies_eV": {"with O from amorphous HfO₂ that is in equilibrium with the element Hf": 5.2}, "charges_tried_and_not_held": {"r²SCAN": {"+2": "a hole lay in the stack's own filled states, wholly or in part"}}, "agreement_of_the_functionals": {"formation_energies_of_one_sign": "5 of 5"}, "run_times": ["r²SCAN relaxation in our DFT code, 20 runs (263 to 264 atoms): 108 to 2,938 s each on 16 vCPUs (AMD EPYC, Intel Xeon).", "search of the defect's forms with the learned potential PET-MAD, 2 runs (264 atoms): 643 to 693 s each on 16 vCPUs (AMD EPYC).", "r²SCAN single point with a search for lower states in our DFT code, 5 runs (263 to 264 atoms): 173 to 756 s each on 32 vCPUs (AMD EPYC, Intel Xeon).", "r²SCAN rough single points on the proposed forms in our DFT code, 8 runs (264 atoms): 225 to 356 s each on 16 vCPUs (AMD EPYC, AMD EPYC 9755, Intel Xeon, Intel Xeon 6975P-C).", "relaxations with a learned potential, and not DFT, 8 runs (264 atoms): 9 to 26 s each on one shared H100.", "HSE06 relaxation in our DFT code, 2 runs (263 to 526 atoms): 42 to 44 s each on one H200.", "HSE06 single point with a search for lower states in our DFT code, 6 runs (263 to 264 atoms): 1,207 to 3,164 s each on 32 vCPUs (AMD EPYC, Intel Xeon).", "HSE06 relaxation in our DFT code, 9 runs (264 atoms): 571 to 2,538 s each on 32 vCPUs (AMD EPYC, AMD EPYC 9755).", "HSE06 single point with a search for lower states in our DFT code, 5 runs (264 atoms): 81 to 199 s each on one H100.", "HISS single point with a search for lower states in our DFT code, 5 runs (264 atoms): 80 to 221 s each on one H100.", "HISS single point with a search for lower states in our DFT code (263 atoms): 1,617 s on 32 vCPUs (AMD EPYC).", "TASK single point with a search for lower states in our DFT code, 5 runs (264 atoms): 19 to 69 s each on one H100.", "TASK single point with a search for lower states in our DFT code (263 atoms): 174 s on 32 vCPUs (AMD EPYC).", "r²SCAN relaxation in our DFT code (263 atoms): 30 s on one H100.", "HSE06 relaxation in our DFT code, 5 runs (527 atoms): 84 to 217 s each on one H100."]}